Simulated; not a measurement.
{"formula": "Ca7HfN6", "space_group": "Ibam", "property": "relaxed structure and formation energy", "method": {"name": "r²SCAN", "program": "dft", "known_error": "On compounds other than oxides and halides in our tests, it missed measured formation enthalpies by 0.06 eV per atom and volumes by 1.6% on average. Its competing phases and elements may have used any of our builds. Put on one zero, their energies agreed within 0.13 meV per atom in nine of ten, but about one magnetic run in fifty ended in another state."}, "notes": ["A learned potential took the relaxation's first steps, and DFT finished it. No distortion of lower symmetry was looked for, except any that an order of spins or orbitals brings, so the crystal may be unstable against one.", "The values with spin–orbit coupling rest on a further run, with no atom moved. All the others leave it out.", "The hull is built from a list of measured and predicted phases of these elements, in the same method. Most of those were relaxed by a learned potential and then loosely by DFT, which in a few left the potential's cell as it was.", "In our tests the cohesive energies of 22 transition metals missed by 0.4 eV per atom on average, and a compound carries its elements' errors in proportion.", "A label such as Ca1 counts that element's sites, in the structure's order.", "The formation energy is relative to fcc Ca, hcp Hf and N₂ molecules.", "Our list of phases has no other structure of this formula, so none was compared.", "The relaxed crystal is itself among the listed phases, one from the Materials Project.", "The gap in r²SCAN is typically 20 to 30% too narrow, by our tests."], "structure": {"cell": {"a": 6.349, "b": 11.692, "c": 12.944}, "sites": [["Ca", "4a", 0, 0, 0.25], ["Ca", "8j", 0.2185, 0.0428, 0], ["Ca", "16k", 0.1148, 0.2727, 0.1219], ["Hf", "4b", 0.5, 0, 0.25], ["N", "8j", 0.1196, 0.8429, 0], ["N", "16k", 0.1979, 0.3923, 0.3283]], "relaxed_in": "r²SCAN", "before_relaxation": {"source": "a calculated one from the Materials Project", "space_group": "Ibam", "cell": {"a": 6.388, "b": 11.762, "c": 13.045}, "sites": [["Ca", "4a", 0, 0, 0.25], ["Ca", "8j", 0.22, 0.0421, 0], ["Ca", "16k", 0.1156, 0.2724, 0.1217], ["Hf", "4b", 0.5, 0, 0.25], ["N", "8j", 0.1188, 0.8428, 0], ["N", "16k", 0.1978, 0.3924, 0.3285]]}}, "values": {"formation_energy_eV_per_atom": -1.157, "energy_above_hull_meV_per_atom": 53, "cohesive_energy_eV_per_atom": 4.7, "band_gap_eV": 1.58, "gap_is_direct": false, "least_direct_gap_eV": 1.73, "density_g_per_cm3": 3.75, "volume_Å3_per_atom": 17.16, "magnetic_order": "none", "formation_energy_with_spin_orbit_eV_per_atom": -1.157, "band_gap_with_spin_orbit_eV": 1.58, "least_direct_gap_with_spin_orbit_eV": 1.73, "dimensions_of_bonding": 3, "is_polar": false, "nearest_neighbours_Å": {"Hf–N": 2.05, "Ca–N": 2.36}, "neighbours": {"Ca1": "4 N at 2.51 Å [CaN₄, with angles of 80, 120 and 132°]", "Ca2": "4 N (2 at 2.41, 1 at 2.42 and 1 at 2.53 Å) [CaN₄, with angles of 91, 107, 111 and 135°]", "Ca3": "5 N (4 at 2.36 to 2.56 and 1 at 3.06 Å) [distorted CaN₅ square pyramid]", "Hf": "4 N at 2.05 Å [HfN₄ tetrahedron, angles 104 to 121°]", "N1": "6 Ca at 2.42 to 2.56 Å", "N2": "1 Hf at 2.05 Å and 5 Ca (4 at 2.36 to 2.51 and 1 at 3.06 Å)"}, "shortest_distances_of_other_pairs_Å": {"Ca–Ca": 2.95, "Ca–Hf": 3.17}, "lowest_mixture_of_other_formulas": [{"formula": "Ca4HfN4", "space_group": "P-1", "share_of_atoms": 0.643, "formation_energy_eV_per_atom": -1.353, "structure_is_from": "the Materials Project"}, {"formula": "Ca3N2", "space_group": "Ia-3", "share_of_atoms": 0.357, "formation_energy_eV_per_atom": -0.953, "structure_is_from": "the Materials Project"}], "energy_above_that_mixture_meV_per_atom": 53}, "notes_on_the_results": {"notes": ["Through its 4 N, Ca1 shares edges with 2 Hf, and corners with 16 Ca (Ca–N–Ca 91 to 171°). Through its 4 N, Ca2 shares edges with 3 Ca, and corners with 12 Ca (Ca–N–Ca 93 to 171°) and 2 Hf. Through its 5 N, Ca3 shares edges with 6 Ca and 1 Hf, and corners with 10 Ca (Ca–N–Ca 91 to 171°) and 1 Hf. Through its 4 N, Hf shares edges with 6 Ca, and corners with 8 Ca.", "No moments survive from a start with parallel spins.", "The band gap is indirect, from the zone-boundary point k = (0, 0, 1) to Γ. The least direct gap lies at Γ. Here k is in the reciprocal axes of the conventional cell."]}, "run_times": {"relaxation_and_ground_state": ["The learned potential PET-MAD, first guess at the structure, which DFT may not use (28 atoms): 19 s on 4 vCPUs (AMD EPYC).", "r²SCAN single point, 2 runs (28 atoms): 16 s (3×3×3 k-mesh) and 30 s (24 k-points, spin-polarised) on 4 vCPUs (AMD EPYC).", "r²SCAN single point (28 atoms, 96 k-points): 18 s on 16 vCPUs (AMD EPYC).", "r²SCAN relaxation (28 atoms, 24 k-points, 5 steps): 9 s on 16 vCPUs (Intel Xeon).", "r²SCAN single point with band energies (28 atoms, 24 k-points, bands at 48 k-points): 14 s on 16 vCPUs (AMD EPYC).", "r²SCAN single point with band energies (28 atoms, 24 k-points, bands at 8 k-points): 18 s on 4 vCPUs (AMD EPYC).", "r²SCAN+SOC single point with band energies (28 atoms, 3×3×3 k-mesh, bands at 10 k-points): 25 s on 16 vCPUs (AMD EPYC).", "Together these used 23 vCPU-minutes."]}}